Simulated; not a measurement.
{"formula": "Sr3WO6", "space_group": "C2/m", "property": "band gap", "method": {"name": "HSE06, without phonons or spin–orbit coupling, but for the values that name the coupling", "program": "dft"}, "notes": ["The change that spin–orbit coupling makes to the gap is from HSE06 made self-consistent with it.", "Coordinates of k are in the reciprocal axes of the conventional cell."], "structure": {"cell": {"a": 10.099, "b": 5.902, "c": 5.984, "beta": 123.55}, "sites": [["Sr", "2a", 0, 0, 0], ["Sr", "4i", 0.2445, 0, 0.7233], ["W", "2d", 0, 0.5, 0.5], ["O", "4i", 0.2878, 0, 0.1789], ["O", "8j", 0.0637, 0.2712, 0.3479]], "relaxed_in": "r²SCAN", "starting_structure": "a calculated one from the Alexandria database"}, "values": {"band_gap_eV": 4.43, "gap_type": "indirect", "valence_top_at": "zone-boundary point k = (0, 0, 0.5)", "conduction_bottom_at": "zone-boundary point k = (1, 0, 0)", "least_direct_gap_eV": 4.64, "least_direct_gap_at": "zone-boundary point k = (1, 0, 0)", "band_gap_with_spin_orbit_eV": 4.41, "least_direct_gap_with_spin_orbit_eV": 4.62}, "ground_state": {"method": "r²SCAN", "program": "dft", "energy_above_hull_meV_per_atom": 25, "band_gap_eV": 3.39, "band_gap_with_spin_orbit_eV": 3.36, "magnetic_order": "none"}, "notes_on_the_results": {"notes": ["The remaining notes are on the crystal's structure and ground state.", "The crystal lies 25 meV per atom above another structure of this formula, one from the Materials Project in space group P1."], "on_the_method": {"known_error": "In our tests on 35 oxides of early transition metals to which it gave over 4 eV, HSE06's gap was always wider than the measured one, mostly an edge of absorption, by 1.0 eV on average."}}, "run_times": {"this_property": ["HSE06 single point with band energies, 2 runs (10 atoms): 9 s (3×3×3 k-mesh, bands at 2 k-points) and 13 s (48 k-points, bands at 5 k-points) on 16 vCPUs (AMD EPYC).", "HSE06+SOC single point with band energies (10 atoms, 3×3×3 k-mesh, bands at 2 k-points): 48 s on 16 vCPUs (AMD EPYC).", "Together these used 19 vCPU-minutes."]}}